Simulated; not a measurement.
{"formula": "Y8PtS3", "space_group": "P6_3mc", "property": "relaxed structure and formation energy", "method": {"name": "r²SCAN+rVV10", "program": "dft"}, "notes": ["A learned potential took the relaxation's first steps, and DFT finished it. No distortion of lower symmetry was looked for, except any that an order of spins or orbitals brings, so the crystal may be unstable against one.", "The values with spin–orbit coupling rest on a further run, with no atom moved and the spins started along c. All the others leave it out.", "The hull is built from a list of measured and predicted phases of these elements, in the same method. Most of those were relaxed by a learned potential and then loosely by DFT, which in a few left the potential's cell as it was.", "In our tests the cohesive energies of 22 transition metals missed by 0.4 eV per atom on average, and a compound carries its elements' errors in proportion.", "The states at the Fermi level are averaged over about 0.1 eV.", "A label such as Y1 counts that element's sites, in the structure's order.", "The formation energy is relative to hcp Y (ferromagnetic in r²SCAN+rVV10, unlike the real metal; the moments lower that metal by about 40 meV per Y atom), fcc Pt and orthorhombic S₈.", "Our list of phases has no other structure of this formula, so none was compared."], "caution": "Some of these results are doubtful; see the notes after them.", "values": {"formation_energy_eV_per_atom": -1.308, "energy_above_hull_meV_per_atom": 99, "cohesive_energy_eV_per_atom": 5.48, "band_gap_eV": 0.0, "states_at_fermi_level_per_eV_per_atom": 0.61, "unenhanced_sommerfeld_coefficient_mJ_per_K2_per_mol_of_atoms": 1.43, "density_g_per_cm3": 5.14, "volume_Å3_per_atom": 26.98, "magnetic_order": "ferrimagnetic", "kind_of_order_is_decided_in_this_method": false, "net_moment_μB_per_formula_unit": 0.21, "formation_energy_with_spin_orbit_eV_per_atom": -1.306, "band_gap_with_spin_orbit_eV": 0.0, "dimensions_of_bonding": 3, "is_polar": true, "nearest_neighbours_Å": {"Y–S": 2.73, "Y–Pt": 2.74}, "neighbours": {"Y1": "3 S at 2.77 Å [YS₃, with angles of 90°]", "Y2": "3 S at 2.76 Å [YS₃, with angles of 86°]", "Y3": "2 S at 2.73 Å, 1 Pt at 2.74 Å and 8 Y at 3.66 to 3.86 Å", "Y4": "2 S at 2.75 Å and 1 Pt at 2.78 Å", "Pt": "6 Y (3 at 2.74 and 3 at 2.78 Å) [octahedron, angles 88 to 94°]", "S": "6 Y at 2.73 to 2.77 Å [SY₆ octahedron, angles 84 to 94°]"}, "lowest_mixture_of_other_formulas": [{"formula": "Y6PtS4", "space_group": "Cmcm", "share_of_atoms": 0.688, "formation_energy_eV_per_atom": -1.958, "structure_is_by_analogy": true}, {"formula": "Y", "share_of_atoms": 0.229}, {"formula": "Y3Pt", "space_group": "Pnma", "share_of_atoms": 0.083, "formation_energy_eV_per_atom": -0.733, "structure_is_from": "the Materials Project"}], "energy_above_that_mixture_meV_per_atom": 99}, "structure": {"cell": {"a": 7.672, "c": 12.702}, "sites": [["Y", "2a", 0, 0, 0], ["Y", "2b", "1/3", "2/3", 0.239], ["Y", "6c", 0.1589, 0.8411, 0.7453], ["Y", "6c", 0.4976, 0.5024, 0.0022], ["Pt", "2b", "1/3", "2/3", 0.6307], ["S", "6c", 0.1697, 0.8303, 0.3734]], "relaxed_in": "r²SCAN+rVV10", "before_relaxation": {"source": "a calculated one from the Alexandria database", "space_group": "P6_3mc", "cell": {"a": 7.705, "c": 12.755}, "sites": [["Y", "2a", 0, 0, 0], ["Y", "2b", "1/3", "2/3", 0.2405], ["Y", "6c", 0.1591, 0.8409, 0.7451], ["Y", "6c", 0.4964, 0.5036, 0.0006], ["Pt", "2b", "1/3", "2/3", 0.629], ["S", "6c", 0.1692, 0.8308, 0.3731]]}}, "notes_on_the_results": {"notes": ["Through their 3 S, Y1 and Y2 each share edges with 3 Y, and corners with 9 Y (Y–S–Y 88 to 177°). Through their 2 S, Y3 and Y4 each share an edge with 1 Y, and corners with 8 Y (Y–S–Y 84 to 176°). That count leaves out Pt.", "The magnetic order is undecided, since the lowest states are too close to rank with confidence. DFT often gives a metal weak moments that the real one lacks, so this one's may not be real.", "Its states at the Fermi level have no value with spin–orbit coupling, since the ground state and the further runs with it and without it don't all have the same net moment, which may or may not be the coupling's doing."], "on_the_method": {"known_error": "On compounds with a large volume per atom in our tests, it missed measured formation enthalpies by 0.06 eV per atom and volumes by 1.7% on average. Its competing phases and elements may have used any of our builds. Put on one zero, their energies agreed within 0.13 meV per atom in nine of ten, but about one magnetic run in fifty ended in another state."}}, "run_times": {"relaxation_and_ground_state": ["The learned potential PET-MAD, first guess at the structure, which DFT may not use (24 atoms): 13 s on 4 vCPUs (Intel Xeon).", "r²SCAN+rVV10 single point (24 atoms, 18 k-points, spin-polarised): 2.7 min on 4 vCPUs (Intel Xeon).", "r²SCAN+rVV10 single point, 13 runs: from 19 s (24 atoms, 75 k-points, light settings) to 10 min (48 atoms, 54 k-points, spin-polarised, light settings) on 16 vCPUs (Intel Xeon), summing to 32 min.", "r²SCAN+rVV10 relaxation (24 atoms, 75 k-points, spin-polarised, 6 steps): 4.0 min on 16 vCPUs (Intel Xeon).", "r²SCAN+rVV10 single point with band energies (24 atoms, 196 k-points, bands at 60 k-points, spin-polarised): 6.5 min on 16 vCPUs (Intel Xeon).", "r²SCAN+rVV10 single point with density of states (24 atoms, 48 k-points, 384-point k-mesh for the density of states, spin-polarised): 72 s on 16 vCPUs (Intel Xeon).", "r²SCAN+rVV10+SOC single point with density of states (24 atoms, 48 k-points, 384-point k-mesh for the density of states): 4.6 min on 16 vCPUs (Intel Xeon).", "Together these used 13 vCPU-hours."]}}